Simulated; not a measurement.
{"formula": "Tl2SeBr6", "space_group": "I4/m", "property": "band gap", "method": {"name": "HSE06, without phonons or spin–orbit coupling, but for the values that name the coupling", "program": "dft", "known_error": "In our tests on 150 semiconductors to which it gave 1 to 4 eV, HSE06 missed the measured gap by 0.3 eV on average, and was up to about 1 eV too narrow in ionic ones."}, "notes": ["HSE06's band edges were sought on its k-mesh, at points where the ground state's bands lie at or near their edges, and where its own levels pointed to a narrower gap. So a place that symmetry doesn't fix is usually taken from those bands, and is only rough.", "The change that spin–orbit coupling makes to the gap is from HSE06 made self-consistent with it.", "In our tests on five halides of Tl or Pb, HSE06's gap with the coupling was 0.4 to 1.0 eV narrower than the measured one.", "Coordinates of k are in the reciprocal axes of the conventional cell."], "structure": {"cell": {"a": 7.174, "c": 10.601}, "sites": [["Tl", "4d", 0, 0.5, 0.25], ["Se", "2a", 0, 0, 0], ["Br", "4e", 0, 0, 0.2436], ["Br", "8h", 0.2165, 0.2862, 0]], "relaxed_in": "r²SCAN+rVV10", "starting_structure": "a calculated one, made by putting other elements into a structure from the Materials Project or the Crystallography Open Database and relaxing it with the learned potential PET-OMat"}, "values": {"band_gap_eV": 2.31, "gap_type": "indirect", "valence_top_at": "near k = (0.44, 0.38, 0)", "conduction_bottom_at": "zone-boundary point k = (0.5, 0, 0.5)", "least_direct_gap_eV": 2.62, "least_direct_gap_at": "zone-boundary point k = (0.5, 0, 0.5)", "band_gap_with_spin_orbit_eV": 2.26, "least_direct_gap_with_spin_orbit_eV": 2.52}, "ground_state": {"method": "r²SCAN+rVV10", "program": "dft", "energy_above_hull_meV_per_atom": 0, "band_gap_eV": 1.83, "band_gap_with_spin_orbit_eV": 1.77, "magnetic_order": "none"}, "run_times": {"this_property": ["HSE06 single point with band energies, 2 runs (9 atoms): 16 s (16 k-points, bands at 2 k-points) and 20 s (4×4×4 k-mesh, bands at 3 k-points) on 16 vCPUs (Intel Xeon).", "HSE06+SOC single point with band energies (9 atoms, 16 k-points, bands at 2 k-points): 28 s on 16 vCPUs (AMD EPYC).", "Together these used 17 vCPU-minutes."]}}